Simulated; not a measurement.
{"formula": "NiPtO4", "space_group": "Cmmm", "property": "magnetic moments under pressure", "method": {"name": "r²SCAN+U (U = 2.4 eV on Ni), from cells of slightly less and more volume with the shape and atoms relaxed, at 0 K", "program": "dft", "known_error": "In our tests of r²SCAN on three strongly magnetic metals, the net moment's fall with pressure was within 12% of the measured one in two of them, but three times too small in YFe₂, and in 29 crystals whose d ln m/d ln V was 1 or more, another meta-GGA found no magnetic order in half, and typically differed by a factor of two in the rest."}, "notes": ["The values leave out spin–orbit coupling.", "The remaining notes are on the crystal's structure and ground state.", "The magnetic orders were compared without spin–orbit coupling, which is strong on Pt, and can change which is lowest.", "r²SCAN+U can choose the wrong magnetic order, or give one to a crystal that really has none."], "caution": "The crystal's structure or ground state is in some doubt; see the notes after the results.", "values": {"log_moment_slope_with_log_volume": 0.83, "hydrostatic_bulk_modulus_GPa": 175}, "structure": {"cell": {"a": 6.256, "b": 6.513, "c": 3.072}, "sites": [["Ni", "2a", 0, 0, 0], ["Pt", "2c", 0.5, 0, 0.5], ["O", "4h", 0.1961, 0, 0.5], ["O", "4i", 0, 0.3091, 0]], "relaxed_in": "r²SCAN+U (U = 2.4 eV on Ni)", "starting_structure": "a calculated one from the Open Quantum Materials Database"}, "ground_state": {"method": "r²SCAN+U", "program": "dft", "energy_above_hull_meV_per_atom": 40, "magnetic_order": "antiferromagnetic"}, "notes_on_the_results": {"notes": ["With 2% less and more volume (steps of 0.02 in ln V), and the shape and atoms relaxed, in the same magnetic order, the pressure changes by +3.71 and −3.28 GPa, which is a bulk modulus of 175 GPa. Each 1% of volume changes a by 0.30%, b by 0.56% and c by 0.14%.", "The integral of the spin density's size, which is 0.51 μB per atom, changes by −1.70% when squeezed and by +1.61% when stretched, so d ln m/d ln V is 0.83.", "The remaining notes are on the crystal's structure and ground state.", "The crystal comes out as a metal with its U, which suits insulators: a U favours moments, and an order of charges or orbitals that would open a gap can be missed."]}, "run_times": {"this_property": ["r²SCAN+U relaxation in a fixed cell, 6 runs (12 atoms, 300 k-points, spin-polarised): from 11 s (1 step) to 15 s (3 steps) on 16 vCPUs (AMD EPYC), summing to 81 s."]}}